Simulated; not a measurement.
{"formula": "SiNF", "space_group": "Pmn2_1", "property": "spontaneous polarisation and its reversal", "method": {"name": "r²SCAN+rVV10, by the Berry phase along a path from a relaxed non-polar structure, at 0 K", "program": "The DFT code, with our own scripts for that structure, the path, the branch and the barrier", "known_error": "No measurement tests this route's polarisation, but those of 22 ferroelectric phases were typically 28% from the measured ones in our tests."}, "notes": ["The polarisation by this route is the change from the reference, a non-polar structure halfway to the reversed crystal, on the one branch that the Berry phase follows over 6 points of a path from there to the crystal, which are interpolated and not relaxed. It is the charge that this route carries, and one that moves other atoms, or turns whole molecules, can give another size or the opposite sign.", "The reference was relaxed with its symmetry held, and is given with its own axes, origin and order of sites.", "The shifts of the crystal's sites run from the reference to the crystal, and are measured from the mean of the F atoms.", "The ideal field comes from the path's steepest slope of the energy against the polarisation, with the whole crystal turning over at once. Real crystals switch at far lower fields, by moving the walls between domains, if they don't break down first.", "References were sought only in the crystal's primitive cell. An antipolar order that needs a larger cell wasn't tried, and could lie far lower, even below the crystal.", "The remaining notes are on the crystal's structure and ground state.", "The gap in r²SCAN+rVV10 is typically 20 to 30% too narrow, by our tests."], "caution": "Some of these results are doubtful; see the notes after them.", "structure": {"cell": {"a": 2.892, "b": 4.823, "c": 4.829}, "sites": [["Si", "2a", 0, 0.1114, 0], ["N", "2a", 0, 0.984, 0.3332], ["F", "2a", 0, 0.4399, 0.0243]], "relaxed_in": "r²SCAN+rVV10", "starting_structure": "a calculated one from the Alexandria database"}, "values": {"spontaneous_polarisation_μC_per_cm2": null, "switching_barrier_upper_bound_meV_per_atom": 283, "polar_well_depth_upper_bound_meV_per_atom": 253, "ideal_switching_field_upper_bound_MV_per_cm": 115, "polarisation_by_this_route_μC_per_cm2": 110, "its_components_along_the_axes_μC_per_cm2": {"c": 110}, "quanta_between_branches_μC_per_cm2": {"c": 115}, "shifts_along_the_polarisation_Å": {"Si": -0.12, "N": -0.92, "F": 0.0}, "reference_band_gap_eV": 3.72, "reference_energy_above_the_crystal_meV_per_atom": 253, "reference_structure": {"space_group": "Pmmn", "origin_choice": 2, "cell": {"a": 3.124, "b": 3.755, "c": 5.466}, "sites": [["Si", "2a", 0.25, 0.25, 0.1117], ["N", "2b", 0.25, 0.75, 0.0449], ["F", "2a", 0.25, 0.25, 0.3998]]}}, "ground_state": {"method": "r²SCAN+rVV10", "program": "dft", "energy_above_hull_meV_per_atom": 13, "magnetic_order": "none"}, "notes_on_the_results": {"notes": ["The polarisation is given as this route's and not as the crystal's, since the route breaks covalent bonds of N and Si, and so doesn't show that a field could reverse the crystal.", "The path has a hump, 64% of the way from the crystal to the reference. It may be far smaller or absent on a better path, and another route could be easier. Without the hump, the barrier would be the reference's own height.", "The path has a gap at every point that was calculated.", "Another reference, in space group Pmma, lies 500 meV per atom above the crystal. Its unrelaxed path's barrier is 555 meV per atom. By that route the polarisation would be 62.1 μC/cm² along −c, since other atoms end in other places, and so more or less charge is carried across the crystal.", "Another reference, in space group P4/mmm, lies 560 meV per atom above the crystal. Its unrelaxed path's barrier is 634 meV per atom. By that route the polarisation would be 62.1 μC/cm² along −c, since other atoms end in other places, and so more or less charge is carried across the crystal.", "Another reference, in space group P4/mmm, lies 560 meV per atom above the crystal. Its unrelaxed path's barrier is 641 meV per atom. It gives the same polarisation.", "The search went on to far references, which take a large shear, or a shift of over 1.2 Å for some atom or 0.56 Å as a root mean square, but any that DFT was given couldn't be relaxed, or changed too far as it relaxed.", "The remaining notes are on the crystal's structure and ground state.", "The crystal lies 13 meV per atom above another structure of this formula, one from our own calculations in space group Pca2_1."]}, "run_times": {"this_property": ["r²SCAN+rVV10 relaxation, 10 runs (6 atoms): from 6 s (200 k-points, 4 steps) to 13 s (128 k-points, 17 steps) on 4 vCPUs (AMD EPYC), summing to 88 s.", "r²SCAN+rVV10 relaxation, 3 runs (6 atoms, 2 steps): from 6 s (560 k-points) to 7 s (420 k-points) on 16 vCPUs (AMD EPYC), summing to 20 s.", "r²SCAN+rVV10 single point, 4 runs: from 4 s (3 atoms, 1,372 k-points) to 7 s (6 atoms, 700 k-points) on 4 vCPUs, summing to 21 s.", "r²SCAN+rVV10 single point with band energies, 11 runs: from 4 s (3 atoms, 392 k-points, bands at 9 k-points) to 8 s (6 atoms, 360 k-points, bands at 22 k-points) on 4 vCPUs, summing to 69 s.", "r²SCAN+rVV10 single point with Berry-phase polarisation, 26 runs (6 atoms): from 8 s (315 k-points) to 2.4 min (2,200 k-points) on 4 vCPUs, summing to 18 min.", "Together these used 91 vCPU-minutes."]}}